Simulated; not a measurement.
{"formula": "PdAu6Al", "space_group": "Amm2", "property": "Mössbauer parameters", "of": {"nucleus": "197Au"}, "method": {"name": "r²SCAN", "program": "dft", "known_error": "Those of linear gold(I) were 11 to 38% too small, and those of square-planar gold(III) up to 1.9 mm/s off, most of all where the measured one is near zero."}, "notes": ["Spin–orbit coupling is left out, which can move the gradients at and beside Au. In our tests it moved some heavy elements' by next to nothing, and Bi's in Bi₂Se₃ by over half.", "Where the asymmetry is near 1, the signs and Vzz's axis say little."], "values": {"sites": {"Au1": {"isomer_shift_mm_per_s": null, "quadrupole_splitting_mm_per_s": -0.99, "Vzz_1e21_V_per_m2": -9.31, "asymmetry": 0.17, "Vzz_axis": "along b"}, "Au2": {"isomer_shift_mm_per_s": null, "quadrupole_splitting_mm_per_s": 0.42, "Vzz_1e21_V_per_m2": 3.96, "asymmetry": 0.01, "Vzz_axis": "along a"}, "Au3": {"isomer_shift_mm_per_s": null, "quadrupole_splitting_mm_per_s": -1.02, "Vzz_1e21_V_per_m2": -9.53, "asymmetry": 0.16, "Vzz_axis": "at 79° to its shortest bond (to Al)"}, "Au4": {"isomer_shift_mm_per_s": null, "quadrupole_splitting_mm_per_s": 0.58, "Vzz_1e21_V_per_m2": 4.9, "asymmetry": 0.86, "Vzz_axis": "at 65° to its shortest bond (to Pd)"}}}, "structure": {"cell": {"a": 3.745, "b": 8.466, "c": 8.479}, "sites": [["Pd", "2a", 0, 0, 0], ["Au", "2a", 0, 0, 0.4701], ["Au", "2b", 0.5, 0, 0.7371], ["Au", "4d", 0, 0.2401, 0.2353], ["Au", "4e", 0.5, 0.2477, 0.985], ["Al", "2b", 0.5, 0, 0.2146]], "relaxed_in": "r²SCAN", "starting_structure": "a calculated one from the Alexandria database"}, "ground_state": {"method": "r²SCAN", "program": "dft", "energy_above_hull_meV_per_atom": 43, "magnetic_order": "none"}, "notes_on_the_results": {"notes": ["The parameters are for atoms at rest. Velocities are for the γ ray of 77.3 keV. The splitting has the sign of eQVzz, for the ground level's tabulated quadrupole moment Q of +547 mb (Stone, IAEA, INDC(NDS)-0833, 2021). A site's number counts its element's sites in the structure's order.", "At Au1 the isomer shift comes out as +0.03 mm/s.", "At Au2 the isomer shift comes out as −0.02 mm/s.", "At Au3 the isomer shift comes out as +0.43 mm/s.", "At Au4 the isomer shift comes out as −0.15 mm/s.", "By Löwdin's projections in the DFT code, Au1's d orbitals hold 9.72 electrons, and dxy + dx²−y² − (dxz + dyz)/2 − dz² is −0.02, with z along the axis of Vzz; Au3's d orbitals hold 9.71 electrons, and dxy + dx²−y² − (dxz + dyz)/2 − dz² is −0.02, with z along the axis of Vzz; Au4's d orbitals hold 9.73 electrons, and dxy + dx²−y² − (dxz + dyz)/2 − dz² is +0.03, with z along the axis of Vzz. These counts move charge from anions to cations, so they compare only between sites with like neighbours, and to about 0.03 electron. A positive imbalance makes Vzz more positive, but uneven p orbitals, which aren't counted, often outweigh it.", "The isomer shift is against a source in Pt, from the density at the nucleus by a straight line that is fitted to the measured shifts of 12 sites. It misses those by nearly a fifth of their range, so the shift isn't given as a value."]}, "run_times": {"this_property": ["r²SCAN single point with electric field gradients (8 atoms, 2,940 k-points): 4.7 min on 4 vCPUs (Intel Xeon).", "r²SCAN single point with electric field gradients on a coarser k-mesh as a check (8 atoms, 1,440 k-points): 1.8 min on 4 vCPUs (Intel Xeon).", "r²SCAN single point (8 atoms, 640 k-points): 65 s on 4 vCPUs (AMD EPYC).", "Together these used 30 vCPU-minutes."]}}